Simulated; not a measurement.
{"formula": "SnGeSe2", "space_group": "Pmc2_1", "property": "phonon spectrum", "method": {"name": "harmonic phonons by finite displacements in r²SCAN+rVV10", "program": "The DFT code for the forces and phonopy 4.13 for the interpolation, with our own scripts for the force constants and sums", "known_error": "In our tests of r²SCAN on insulators without moments, the highest optical frequency at Γ, without any longitudinal shift, was typically 1.3% from the measured one (91 crystals) and the entropy at 298 K 1.2% (62), with nine in ten within about 6 and 4%, but one soft polar mode was 30% too low."}, "notes": ["The force constants are from frozen waves at 8 distinct wavevectors, on a superlattice that is at least 7 Å across.", "The LO–TO splitting is from Born charges and ε∞ found by perturbation theory with r²SCAN.", "The sums over the modes are given whether or not the crystal survives to each temperature, and leave out anharmonicity and thermal expansion.", "An instability between the calculated wavevectors could be missed, as could a weak one to a uniform strain.", "The Debye temperature is that of a Debye spectrum with the same mean frequency, and can lie far from the usual one, which rests on the sound waves.", "The dispersion's lines are in the reciprocal axes of the conventional cell, and run from Γ up to the wave that doubles the primitive cell. A point with * is interpolated, which is least sure for the lowest branches, and can make a real mode imaginary. At ζ = 0 the longitudinal modes have their shift for that direction. On a superlattice under 10 Å across, a low mode with * can be off by half or more, as one was in our test of HfVGe. Here the interpolation may well make the lowest modes too soft.", "A negative frequency is an imaginary one.", "Wavevectors q are in the reciprocal axes of the conventional cell.", "The values leave out spin–orbit coupling."], "caution": "Some of these results are doubtful; see the notes after them.", "values": {"has_imaginary_modes": false, "highest_frequency_cm-1": 222, "optical_frequencies_at_gamma_cm-1": [35, 36, 58, 63, 65, 72, 74, 82, 88, 136, 140, 143, 148, 152, 152, 164, 166, 185, 194, 202, 222], "frequencies_at_zone_boundary_cm-1": {"q = (0, 0, 1/2)": [24, 24, 26, 26, 41, 41, 64, 64, 80, 80, 82, 82, 141, 141, 150, 150, 154, 154, 165, 165, 194, 194, 221, 221], "q = (0, 1/2, 0)": [40, 43, 53, 54, 55, 56, 62, 62, 81, 82, 92, 93, 133, 151, 152, 154, 156, 158, 182, 187, 197, 197, 218, 219], "q = (0, 1/2, 1/2)": [42, 42, 52, 52, 56, 56, 62, 62, 85, 85, 90, 90, 144, 144, 152, 152, 158, 158, 186, 186, 196, 196, 218, 218], "q = (1/2, 1/2, 0)": [46, 54, 56, 60, 60, 63, 65, 69, 91, 96, 99, 108, 134, 139, 145, 155, 157, 163, 163, 164, 167, 170, 189, 203], "q = (1/2, 0, 0)": [49, 54, 58, 65, 73, 73, 93, 94, 98, 99, 103, 104, 137, 144, 163, 165, 168, 172, 174, 177, 183, 190, 200, 200], "q = (1/2, 1/2, 1/2)": [50, 50, 58, 58, 62, 62, 67, 67, 94, 94, 104, 104, 142, 142, 148, 148, 159, 159, 165, 165, 168, 168, 198, 198], "q = (1/2, 0, 1/2)": [51, 51, 62, 62, 73, 73, 94, 94, 101, 101, 101, 101, 142, 142, 164, 164, 171, 171, 174, 174, 189, 189, 200, 200]}, "dispersion_cm-1": {"(ζ, 0, 0)": {"ζ = 0": [0, 0, 0, 35, 36, 58, 63, 67, 72, 75, 82, 88, 136, 143, 148, 152, 152, 164, 166, 185, 193, 194, 202, 222], "ζ = 1/8*": [-11, 19, 36, 42, 49, 54, 72, 72, 74, 77, 81, 88, 136, 144, 154, 155, 159, 165, 165, 183, 191, 193, 200, 218], "ζ = 1/4*": [11, 36, 49, 57, 66, 67, 73, 75, 79, 87, 93, 103, 136, 143, 161, 162, 164, 168, 173, 178, 183, 193, 198, 211], "ζ = 3/8*": [39, 46, 61, 61, 71, 72, 85, 88, 91, 92, 102, 112, 137, 144, 164, 165, 167, 171, 173, 176, 182, 191, 199, 204], "ζ = 1/2": [49, 54, 58, 65, 73, 73, 93, 94, 98, 99, 103, 104, 137, 144, 163, 165, 168, 172, 174, 177, 183, 190, 200, 200]}, "(0, ζ, 0)": {"ζ = 0": [0, 0, 0, 35, 36, 58, 63, 65, 72, 75, 83, 95, 136, 140, 143, 148, 152, 152, 166, 180, 185, 202, 213, 222], "ζ = 1/8*": [17, 21, 22, 38, 40, 52, 63, 65, 75, 79, 80, 93, 137, 141, 145, 149, 150, 153, 170, 181, 186, 203, 213, 222], "ζ = 1/4*": [33, 38, 38, 43, 44, 50, 64, 64, 76, 78, 88, 91, 136, 145, 149, 150, 152, 156, 177, 183, 188, 203, 214, 220], "ζ = 3/8*": [40, 41, 47, 50, 52, 55, 62, 64, 78, 82, 90, 94, 134, 149, 152, 153, 155, 158, 181, 186, 192, 201, 216, 219], "ζ = 1/2": [40, 43, 53, 54, 55, 56, 62, 62, 81, 82, 92, 93, 133, 151, 152, 154, 156, 158, 182, 187, 197, 197, 218, 219]}, "(0, 0, ζ)": {"ζ = 0": [0, 0, 0, 35, 37, 58, 63, 65, 74, 76, 82, 88, 140, 143, 148, 152, 152, 156, 164, 166, 193, 194, 220, 222], "ζ = 1/8*": [7, 7, 12, 34, 37, 57, 63, 65, 74, 77, 82, 88, 140, 143, 148, 152, 152, 156, 164, 166, 193, 194, 220, 222], "ζ = 1/4*": [13, 14, 23, 32, 35, 54, 64, 65, 76, 78, 82, 87, 140, 142, 149, 152, 153, 155, 164, 166, 193, 194, 220, 222], "ζ = 3/8*": [19, 21, 29, 31, 33, 48, 64, 65, 78, 79, 81, 84, 141, 142, 150, 151, 153, 155, 165, 165, 194, 194, 221, 222], "ζ = 1/2": [24, 24, 26, 26, 41, 41, 64, 64, 80, 80, 82, 82, 141, 141, 150, 150, 154, 154, 165, 165, 194, 194, 221, 221]}}, "density_of_states": {"bin_width_cm-1": 20, "percent_of_modes": [1, 6, 12, 16, 12, 4, 3, 15, 16, 9, 7, 0]}, "mean_frequency_cm-1": 119, "mean_frequency_by_element_cm-1": {"Sn": 90, "Ge": 129, "Se": 129}, "debye_temperature_of_the_mean_frequency_K": 229, "widest_gap_cm-1": 19, "branch_groups": [{"branches": 12, "range_cm-1": [0, 112], "kinetic_energy_percent": {"Se": 40, "Sn": 36, "Ge": 24}}, {"branches": 12, "range_cm-1": [131, 222], "kinetic_energy_percent": {"Se": 60, "Ge": 26, "Sn": 14}}], "zero_point_energy_meV_per_atom": 22.2, "vibrational_free_energy_meV_per_atom": {"50 K": 21, "100 K": 14, "200 K": -13, "298 K": -52, "600 K": -216, "1000 K": -492}, "vibrational_entropy_J_per_K_mol_atoms": {"50 K": 7.6, "100 K": 18.3, "200 K": 33.2, "298 K": 42.7, "600 K": 59.9, "1000 K": 72.5}, "isochoric_heat_capacity_J_per_K_mol_atoms": {"50 K": 11.5, "100 K": 19.2, "200 K": 23.2, "298 K": 24.1, "600 K": 24.7, "1000 K": 24.9}, "isochoric_specific_heat_at_298_K_J_per_g_K": 0.276, "mean_on_site_force_constant_N_per_m": {"Sn": 72, "Ge": 87, "Se": 90}, "rms_displacement_along_one_axis_at_298_K_Å": null, "rms_displacement_along_one_axis_at_0_K_Å": null, "rms_displacement_by_axis_at_298_K_Å": null}, "structure": {"cell": {"a": 3.951, "b": 4.58, "c": 11.187}, "sites": [["Sn", "2a", 0, 0.1354, 0], ["Ge", "2b", 0.5, 0.3762, 0.2366], ["Se", "2a", 0, 0.261, 0.7542], ["Se", "2b", 0.5, 0.2692, 0.4585]], "relaxed_in": "r²SCAN+rVV10", "starting_structure": "a calculated one from the Materials Project"}, "ground_state": {"method": "r²SCAN+rVV10", "program": "dft", "energy_above_hull_meV_per_atom": 21, "magnetic_order": "none"}, "notes_on_the_results": {"notes": ["No mode is imaginary at the wavevectors that were calculated. Between them the interpolation dips to 12i cm⁻¹ in a few modes, which is probably its own error. Calculated directly at q = (1/6, 0, 0), where it gave 12i, the lowest mode is 25 cm⁻¹.", "The optical frequencies at Γ are without the shift of the longitudinal modes, which takes none above the highest.", "The zone's boundary is listed only where a wave doubles the cell. The softest mode there has 43% of its kinetic energy on Se, 38% on Sn and 19% on Ge, and moves the atoms mostly along a.", "The displacements are unsettled and may be far off, and the sums at 50 to 200 K are less sure than the rest, since they rest on the longest waves, which the interpolation makes too soft.", "The remaining notes are on the crystal's structure and ground state.", "At its size, the gap in r²SCAN+rVV10 is typically 20 to 40% too narrow, by our tests, and can be under half the real one."]}, "run_times": {"this_property": ["r²SCAN+rVV10 single point, 2 runs (8 atoms, 288 k-points): 25 to 31 s each on 4 vCPUs (AMD EPYC).", "r²SCAN+rVV10 single point, 70 runs: from 13 s (8 atoms, 288 k-points) to 2.3 min (48 atoms, 48 k-points) on 16 vCPUs, summing to 44 min.", "r²SCAN DFPT permittivity and Born charges with their ground state (8 atoms, 120 k-points, 360-point k-mesh for the density and further k-points of its own for the field's response): 7.8 min on 4 vCPUs (Intel Xeon 6975P-C).", "phonopy, phonon spectrum and thermal properties from given force constants (8 atoms): 2 s on 4 vCPUs (AMD EPYC).", "phonopy, phonon density of states from given force constants (8 atoms): 2 s on 4 vCPUs (AMD EPYC).", "phonopy, phonon dispersion from given force constants (8 atoms): 1 s on 4 vCPUs (AMD EPYC).", "Together these used 12 vCPU-hours."]}}